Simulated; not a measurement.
{"formula": "Sc4Ni2Cu3", "space_group": "P-3m1", "property": "orbital make-up of the electronic states", "method": {"name": "r²SCAN, with Löwdin's projections of the states", "program": "our DFT code", "known_error": "In our tests on 61 crystals, our DFT code and VASP agreed within 0.05 eV on a centre and 1 point on a share nine times in ten, but another choice of orbitals often changes a share by 10 to 60% of itself, and typically moves a centre by 0.1 eV, or by 0.3 for an early metal's d and 0.7 for a metal's p."}, "notes": ["Our DFT code projects the states on free atoms' orbitals, made orthogonal by Löwdin's method, and our own script averages over energy, so counts and shares are approximate.", "A shell's centre is the mean energy of the middle 80% of its filled states, over all its element's atoms, and its marks are the means around their 10% and 90% points. Its count includes its share of the bonds, so a formally empty shell has one too.", "Energies are from the Fermi level, and states are counted down to −12 eV, or −17 for Sc 3d. A shell may have gaps between its marks, so its centre is a mean and needn't be a level. Weight in a distant band can pull a mark far out, and the centre too.", "Densities of states are of both spins, and are converged to about 5%, except beside narrow peaks and in dips. Those at the Fermi level are averaged over about 0.1 eV, so beside a steep edge they take in its tail.", "The rest of the states lies in shells that aren't named, such as most elements' outer s, or in no orbital, as between the atoms. Most metals' empty p shells aren't projected on, so their neighbours' counts and shares take in part of that weight.", "The d shell of Sc is wide enough to take in part of the neighbours' states, so its weight in the filled states and at the Fermi level can be too high."], "values": {"filled_shells": {"Sc 3d": {"electrons_per_atom": 2.0, "centre_eV": -2.0, "lower_mark_eV": -4.1, "upper_mark_eV": -0.2}, "Ni 3d": {"electrons_per_atom": 8.9, "centre_eV": -2.04, "lower_mark_eV": -3.0, "upper_mark_eV": -1.3}, "Cu 3d": {"electrons_per_atom": 9.7, "centre_eV": -3.25, "lower_mark_eV": -3.9, "upper_mark_eV": -2.1}}, "states_at_the_fermi_level_per_eV_per_atom": 0.63, "mean_states_per_eV_per_atom_in_ranges_from_the_fermi_level": {"−1.5 to 0 eV": 0.59, "−0.3 to 0 eV": 0.71, "0 to 0.3 eV": 0.65, "0 to 1.5 eV": 0.89}, "shares_at_the_fermi_level_percent": {"Sc 3d": 52, "Ni 3d": 12, "Cu 3d": 5, "the rest": 31}, "states_at_the_fermi_level_per_eV_per_atom_of_its_element": {"Sc 3d": 0.74, "Ni 3d": 0.35, "Cu 3d": 0.087}}, "structure": {"cell": {"a": 4.364, "c": 8.62}, "sites": [["Sc", "2c", 0, 0, 0.3313], ["Sc", "2d", "1/3", "2/3", 0.1154], ["Ni", "2d", "1/3", "2/3", 0.8079], ["Cu", "1a", 0, 0, 0], ["Cu", "2d", "1/3", "2/3", 0.5079]], "relaxed_in": "r²SCAN", "starting_structure": "a calculated one from the Alexandria database"}, "ground_state": {"method": "r²SCAN", "program": "our DFT code", "energy_above_hull_meV_per_atom": 66, "magnetic_order": "none"}, "notes_on_the_results": {"notes": ["Within 1.5 eV of the Fermi level the density of states, per eV and atom and averaged over about 0.1 eV, is highest (1.39) at +1.25 eV. Within 1.5 eV of the Fermi level it is lowest (0.42) at −0.80 eV."]}, "run_times": {"this_property": ["Our DFT code, r²SCAN single point with density of states (9 atoms, 324 k-points, 2,312-point k-mesh for the density of states): 19 s on 16 vCPUs (AMD EPYC)."]}}